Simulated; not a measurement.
{"material": "amorphous SiO₂/largely crystalline HfO₂ with an oxide layer of 75% Nb and 25% Mo", "family": "dipole layers between amorphous silica and largely crystalline hafnia", "design": {"dopant": "Mo", "codopant": "Nb", "share": 75}, "added_cations_1e14_per_cm2": {"Mo": 1.81, "Nb": 5.44}, "method": "Learned potentials made this structure. NEP89 quenched the two films, and PET-MAD relaxed them, and then, with every mass set to 25 u, melted the middle of the stack at 5000 K, held it at 3200 K for 4.5 ps, cooled it to 1400 K in 9 ps and then to 100 K, and relaxed it. r²SCAN at 500 eV (PAW, Γ point, dipole correction) then relaxed it for up to 12 steps, towards 0.12 eV/Å. Atoms tagged 0 stayed where the potentials put them, and those tagged 2 moved as one body. The undoped stacks' and crystalline oxides' values were calculated beforehand in the DFT code, with the same PAW files. A threshold shift is the vacuum step of a blank, which is the same stack with a layer of HfO₂, less this stack's.", "check_against_measurements": "This method missed its check: for six elements, differences between mean shifts were 0.32 V off, where 0.25 was allowed and predicting no change gives 0.44. That supports a large change's direction, and not its size. The other quantities are unchecked. No measured shift was compared for Mo. No measured shift was compared for Nb.", "limits": "There is no silicon channel, gate metal or fixed charge, and the layer was put at the interface by hand. The potentials have no explicit long-range electrostatics. PET-MAD's energies favour large dipoles more than r²SCAN's do, so it probably exaggerates differences between layers. The slab's free faces can set its gap. The melt's height is fixed by an assumed volume for each oxide, which the added thickness mostly repeats.", "note": "This is one small glass. Its step scatters from glass to glass by 0.6 to 1.2 V, depending on the layer, so only the mean of many is a prediction. A state's shares are as the DFT code divides it among the atoms, and another division would give other shares.", "zero_of_the_shifts": "The blank only adds HfO₂ to HfO₂, which should shift nothing, yet its vacuum step lies 0.26 ± 0.05 V from that of the stack with no layer, for an unknown cause. So the zero of these shifts is unsure by about that much, and those from the blank were mostly more negative than the measured ones. This layer's mean shift is negative from the blank and positive from the stack with no layer, so the calculation doesn't show which way it moves a threshold.", "threshold_shift_of_all_cells_V": {"mean": -0.178, "standard_error": 0.065, "cells": 124, "mean_from_the_stack_with_no_layer": 0.084}, "left_out_of_the_mean_because": "the gap was under 0.2 eV", "r2SCAN": {"vacuum_step_hafnia_less_silica_eV": -3.357, "slab_gap_eV": 0.026, "highest_filled_state_shares": {"Si": 0.06, "O": 0.93, "Hf": 0.0, "Mo": 0.01, "Nb": 0.0}, "lowest_empty_state_shares": {"Si": 0.01, "O": 0.36, "Hf": 0.03, "Mo": 0.49, "Nb": 0.12}, "threshold_shift_V": 1.961, "largest_force_left_eV_per_angstrom": 0.103, "dopants": {"Mo": {"effective_coordination_number": 4.01, "oxygen_bond_angstrom": 1.798, "share_of_its_oxygens_on_Si": 0.22, "share_of_its_oxygens_on_Hf": 0.33}, "Nb": {"effective_coordination_number": 4.36, "oxygen_bond_angstrom": 1.895, "share_of_its_oxygens_on_Si": 0.25, "share_of_its_oxygens_on_Hf": 0.42}}, "Si_O_Si_bridges": 43, "oxygens_on_one_Si": 10, "O_O_bonds": 0}, "structure_from_the_learned_potentials": {"cell_angstrom": [10.5, 10.5, 30.0], "elements": "Si O O Si O O O O O O O O O O Si O O O O Si O Si O Si O O O Si O O Si O Si Si O O O O O Si O O Si Si Si Si Si O O O O O O Si Si O O O Si Si Si Si O O O O O O Si Si O O O O Hf O O Hf Hf O O Hf O O O O O Hf Hf O O Hf Hf O O Hf O O O O O Hf O O O Hf Hf Hf O O Hf O O O Hf O O O O O O O O Hf O Hf Hf Hf Hf O O O O O O O O Hf Hf Hf Hf O O O O O Mo Nb O O Mo O Nb O O O O O O Nb Nb O Nb O O O O O O O O O Nb", "tags": "10011111001101001000000010101101100110010001010000011001001111001111100122122122222111111222112121112121222112121222112211221121211122121222111111111111111111111111111111111", "positions_angstrom": [[5.47, 5.049, 9.92], [6.033, 1.217, 6.354], [3.886, 8.082, 8.67], [1.053, 3.573, 13.657], [1.315, 2.055, 13.111], [2.811, 6.928, 11.789], [10.423, 0.971, 7.416], [6.815, 4.286, 10.334], [4.447, 2.524, 8.081], [1.002, 2.716, 5.318], [4.01, 2.382, 12.57], [8.301, 2.228, 11.525], [8.086, 0.843, 8.04], [1.493, 8.005, 9.811], [3.244, 1.565, 8.611], [6.092, 9.52, 7.886], [1.015, 4.517, 12.348], [9.304, 9.105, 8.089], [6.905, 5.936, 6.083], [1.547, 9.244, 5.921], [5.449, 5.414, 8.333], [9.769, 4.477, 8.55], [0.288, 3.91, 7.45], [2.596, 6.413, 6.044], [8.732, 1.245, 15.484], [10.462, 9.365, 5.642], [9.751, 0.397, 10.06], [6.982, 0.121, 7.057], [8.138, 6.242, 17.489], [4.308, 4.009, 10.406], [2.14, 1.703, 5.932], [5.613, 5.438, 15.349], [4.262, 6.441, 12.24], [4.805, 9.402, 8.858], [7.857, 9.764, 5.988], [8.962, 3.343, 9.352], [5.095, 2.123, 14.756], [8.753, 5.523, 7.86], [1.642, 5.239, 5.446], [4.214, 2.506, 10.94], [5.622, 3.816, 6.182], [9.032, 7.354, 6.025], [8.516, 5.862, 6.296], [8.807, 0.708, 11.325], [4.952, 2.414, 6.53], [4.434, 1.169, 13.634], [9.152, 8.893, 6.454], [4.192, 6.049, 6.025], [2.104, 0.169, 5.38], [2.278, 7.878, 5.339], [9.487, 4.816, 5.435], [2.928, 1.871, 10.172], [5.361, 0.122, 12.844], [5.515, 5.344, 6.697], [2.284, 7.912, 8.422], [5.187, 9.465, 10.437], [2.138, 6.531, 7.599], [2.01, 1.713, 7.568], [9.521, 0.207, 8.447], [1.508, 7.784, 11.395], [10.489, 5.339, 11.357], [8.218, 3.653, 10.764], [3.814, 0.082, 8.448], [1.738, 9.137, 7.525], [0.201, 5.176, 9.751], [9.685, 0.289, 12.64], [5.227, 6.32, 10.934], [5.521, 1.565, 10.666], [5.908, 0.107, 11.309], [0.465, 4.179, 5.86], [3.65, 2.209, 5.583], [7.476, 10.3, 11.298], [7.169, 10.061, 24.616], [1.921, 3.05, 24.633], [7.4, 8.419, 20.528], [1.921, 10.055, 24.621], [4.364, 6.547, 24.682], [2.059, 8.266, 20.58], [5.794, 3.05, 23.142], [9.608, 3.054, 24.679], [7.168, 3.058, 24.61], [0.548, 10.056, 23.15], [9.61, 6.558, 24.673], [3.622, 1.408, 19.045], [0.895, 1.208, 19.143], [6.053, 10.156, 20.973], [6.147, 3.088, 20.983], [4.838, 3.015, 19.281], [10.191, 2.916, 19.286], [1.921, 6.558, 24.632], [4.365, 3.045, 24.677], [0.55, 3.057, 23.159], [2.271, 4.758, 20.57], [8.608, 10.085, 20.888], [9.934, 4.805, 22.864], [4.838, 10.253, 19.172], [1.957, 8.303, 22.67], [2.011, 3.97, 14.895], [2.255, 1.788, 16.525], [0.876, 3.108, 20.993], [7.205, 8.305, 22.665], [9.761, 6.749, 18.989], [9.932, 8.306, 22.858], [6.016, 6.493, 20.916], [1.96, 4.808, 22.677], [8.463, 8.306, 24.247], [3.213, 1.298, 24.255], [7.47, 1.326, 20.548], [8.466, 6.653, 20.636], [7.207, 4.813, 22.661], [2.281, 1.306, 20.573], [4.364, 10.048, 24.68], [4.163, 5.003, 13.028], [9.61, 10.056, 24.673], [8.46, 1.305, 24.244], [7.204, 1.306, 22.658], [4.033, 4.958, 19.418], [4.364, 3.553, 17.303], [9.933, 1.309, 22.86], [4.677, 1.299, 22.858], [1.479, 9.69, 17.215], [1.568, 4.121, 18.673], [4.682, 4.802, 22.867], [3.213, 8.297, 24.255], [8.711, 2.964, 20.83], [7.709, 4.694, 20.601], [8.46, 4.805, 24.247], [10.018, 10.118, 19.425], [5.795, 10.051, 23.147], [3.163, 0.35, 14.241], [3.404, 3.046, 20.845], [0.81, 9.991, 21.039], [1.957, 1.31, 22.67], [4.681, 8.299, 22.864], [0.808, 6.426, 20.745], [7.17, 6.557, 24.626], [1.544, 9.212, 12.18], [0.551, 6.556, 23.155], [5.8, 6.552, 23.152], [3.216, 4.799, 24.26], [2.553, 4.057, 16.873], [8.725, 8.543, 18.916], [4.727, 7.41, 13.48], [3.345, 6.701, 20.942], [9.365, 4.771, 19.273], [0.829, 10.296, 14.935], [2.612, 0.132, 16.168], [1.923, 7.668, 17.244], [10.066, 3.078, 17.114], [7.449, 3.724, 16.024], [9.036, 2.878, 15.7], [6.775, 3.86, 13.158], [4.542, 7.244, 15.384], [6.124, 1.319, 18.998], [9.0, 4.778, 11.646], [6.643, 4.317, 18.828], [5.698, 8.377, 15.882], [3.217, 7.906, 18.738], [5.304, 6.403, 17.671], [0.955, 0.198, 13.219], [5.345, 3.946, 14.073], [4.098, 10.328, 17.068], [6.707, 5.241, 17.158], [9.998, 3.54, 14.286], [8.896, 1.273, 18.984], [0.196, 6.903, 11.769], [3.335, 9.924, 20.527], [2.865, 8.347, 15.643], [5.82, 8.414, 19.189], [2.961, 6.079, 16.633], [0.414, 6.635, 17.204], [0.73, 8.331, 19.031], [4.719, 6.734, 19.53]]}, "structure_after_r2SCAN": {"cell_angstrom": [10.5, 10.5, 30.0], "elements": "Si O O Si O O O O O O O O O O Si O O O O Si O Si O Si O O O Si O O Si O Si Si O O O O O Si O O Si Si Si Si Si O O O O O O Si Si O O O Si Si Si Si O O O O O O Si Si O O O O Hf O O Hf Hf O O Hf O O O O O Hf Hf O O Hf Hf O O Hf O O O O O Hf O O O Hf Hf Hf O O Hf O O O Hf O O O O O O O O Hf O Hf Hf Hf Hf O O O O O O O O Hf Hf Hf Hf O O O O O Mo Nb O O Mo O Nb O O O O O O Nb Nb O Nb O O O O O O O O O Nb", "tags": "10011111001101001000000010101101100110010001010000011001001111001111100122122122222111111222112121112121222112121222112211221121211122121222111111111111111111111111111111111", "positions_angstrom": [[5.468, 5.031, 9.902], [6.033, 1.217, 6.354], [3.886, 8.082, 8.67], [0.965, 3.542, 13.56], [1.289, 2.052, 12.991], [2.768, 6.871, 11.714], [10.443, 0.916, 7.331], [6.795, 4.243, 10.315], [4.447, 2.524, 8.081], [1.002, 2.716, 5.318], [4.041, 2.402, 12.578], [8.309, 2.229, 11.524], [8.086, 0.843, 8.04], [1.462, 8.011, 9.791], [3.244, 1.565, 8.611], [6.092, 9.52, 7.886], [0.959, 4.53, 12.299], [9.304, 9.105, 8.089], [6.905, 5.936, 6.083], [1.547, 9.244, 5.921], [5.449, 5.414, 8.333], [9.769, 4.477, 8.55], [0.288, 3.91, 7.45], [2.596, 6.413, 6.044], [8.509, 1.239, 15.331], [10.462, 9.365, 5.642], [9.771, 0.433, 10.012], [6.982, 0.121, 7.057], [7.939, 6.249, 17.31], [4.295, 4.01, 10.403], [2.14, 1.703, 5.932], [5.447, 5.466, 15.284], [4.228, 6.422, 12.173], [4.805, 9.402, 8.858], [7.857, 9.764, 5.988], [8.98, 3.336, 9.355], [5.086, 2.073, 14.756], [8.753, 5.523, 7.86], [1.642, 5.239, 5.446], [4.222, 2.506, 10.931], [5.622, 3.816, 6.182], [9.032, 7.354, 6.025], [8.516, 5.862, 6.296], [8.803, 0.711, 11.253], [4.952, 2.414, 6.53], [4.42, 1.144, 13.621], [9.152, 8.893, 6.454], [4.192, 6.049, 6.025], [2.104, 0.169, 5.38], [2.278, 7.878, 5.339], [9.487, 4.816, 5.435], [2.939, 1.852, 10.185], [5.358, 0.111, 12.83], [5.515, 5.344, 6.697], [2.284, 7.912, 8.422], [5.17, 9.465, 10.441], [2.138, 6.531, 7.599], [2.01, 1.713, 7.568], [9.542, 0.223, 8.383], [1.483, 7.769, 11.362], [10.439, 5.37, 11.326], [8.208, 3.644, 10.744], [3.814, 0.082, 8.448], [1.738, 9.137, 7.525], [0.183, 5.206, 9.737], [9.674, 0.262, 12.575], [5.235, 6.307, 10.908], [5.533, 1.574, 10.672], [5.908, 0.105, 11.292], [0.465, 4.179, 5.86], [3.65, 2.209, 5.583], [7.475, 10.302, 11.252], [6.954, 10.066, 24.484], [1.706, 3.055, 24.501], [7.167, 8.437, 20.388], [1.707, 10.06, 24.489], [4.15, 6.552, 24.55], [1.806, 8.254, 20.442], [5.579, 3.055, 23.01], [9.394, 3.059, 24.547], [6.954, 3.062, 24.477], [0.334, 10.06, 23.017], [9.396, 6.562, 24.541], [3.405, 1.456, 18.929], [0.668, 1.207, 19.019], [5.845, 10.178, 20.851], [5.936, 3.104, 20.867], [4.635, 3.043, 19.175], [9.972, 2.929, 19.15], [1.706, 6.562, 24.5], [4.15, 3.05, 24.545], [0.336, 3.062, 23.026], [2.055, 4.764, 20.448], [8.394, 10.087, 20.766], [9.719, 4.81, 22.732], [4.603, 10.295, 18.987], [1.743, 8.308, 22.537], [1.902, 3.949, 14.808], [2.108, 1.811, 16.462], [0.656, 3.112, 20.864], [6.991, 8.31, 22.532], [9.481, 6.773, 18.767], [9.717, 8.311, 22.726], [5.808, 6.491, 20.799], [1.746, 4.812, 22.544], [8.249, 8.31, 24.114], [2.998, 1.303, 24.122], [7.253, 1.336, 20.415], [8.25, 6.682, 20.473], [6.992, 4.818, 22.528], [2.062, 1.306, 20.434], [4.149, 10.052, 24.548], [4.118, 5.013, 13.001], [9.396, 10.06, 24.54], [8.246, 1.31, 24.111], [6.989, 1.311, 22.526], [3.8, 4.967, 19.306], [4.221, 3.588, 17.183], [9.718, 1.313, 22.727], [4.463, 1.303, 22.726], [1.341, 9.658, 17.154], [1.367, 4.113, 18.545], [4.468, 4.806, 22.735], [2.998, 8.302, 24.123], [8.499, 2.978, 20.702], [7.514, 4.714, 20.467], [8.246, 4.81, 24.114], [9.784, 10.119, 19.292], [5.58, 10.056, 23.015], [3.107, 0.358, 14.171], [3.188, 3.055, 20.745], [0.582, 9.995, 20.91], [1.742, 1.315, 22.538], [4.466, 8.304, 22.732], [0.604, 6.432, 20.674], [6.956, 6.561, 24.494], [1.561, 9.184, 12.168], [0.337, 6.561, 23.023], [5.585, 6.556, 23.02], [3.001, 4.803, 24.128], [2.402, 4.083, 16.767], [8.44, 8.58, 18.754], [4.674, 7.453, 13.369], [3.134, 6.717, 20.859], [9.166, 4.791, 19.138], [0.735, 10.339, 14.87], [2.437, 0.159, 16.066], [1.709, 7.684, 17.079], [9.836, 3.034, 16.982], [7.26, 3.734, 15.862], [8.842, 2.865, 15.541], [6.7, 3.85, 13.114], [4.35, 7.259, 15.234], [5.912, 1.345, 18.875], [8.956, 4.799, 11.62], [6.477, 4.284, 18.703], [5.49, 8.352, 15.838], [2.939, 7.829, 18.623], [5.139, 6.378, 17.633], [0.932, 0.192, 13.135], [5.275, 3.9, 14.035], [3.946, 10.294, 16.994], [6.5, 5.23, 17.035], [9.904, 3.468, 14.176], [8.669, 1.282, 18.861], [0.159, 6.923, 11.771], [3.09, 9.917, 20.333], [2.675, 8.352, 15.491], [5.546, 8.432, 19.103], [2.8, 6.095, 16.507], [0.212, 6.625, 17.047], [0.444, 8.313, 18.918], [4.482, 6.757, 19.426]]}, "run_times": ["melt and quench of 2 cells with the learned potential PET-MAD, 64 runs (173 atoms): 2,499 to 8,274 s each on 4 vCPUs (AMD EPYC, Intel Xeon).", "r²SCAN relaxation, 127 runs (173 atoms): 129 to 1,338 s each on 16 vCPUs (AMD EPYC, Intel Xeon).", "HSE06 single point, 4 runs (173 atoms): 445 to 1,099 s each on 16 vCPUs (AMD EPYC, Intel Xeon)."]}